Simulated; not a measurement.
{"formula": "HfZr2B6", "space_group": "P6/mmm", "property": "phonon-limited electrical resistivity", "method": {"name": "Harmonic phonons and their coupling to the electrons by linear response in r²SCAN, without spin–orbit coupling, and then the Boltzmann equation, whose result our own script scales to the converged plasma energy", "program": "dft", "known_error": "In our tests it gave 0.35 to 1.6 times the measured resistivities of 37 compounds, and typically 0.85 times."}, "notes": ["Hf and Zr are ordered here on sites with like surroundings, over which a real sample may mix them at random. The resistivity is the ordered model's. Scattering by disorder is left out, and can far outweigh the phonons', so the disordered alloy's may be many times higher.", "The mesh of phonons stands for a supercell 14 Å wide. The electrons' smearing of 0.4 eV, with which the phonons were calculated, can hide a weak charge-density wave. For the sums over the Fermi surface, the phonons and their coupling were interpolated onto a much denser mesh.", "The resistivity that is given without an axis is the inverse of the conductivity's mean over directions, the mean free path is a mean too, and the plasma energy a root mean square.", "In our tests on 20 superconductors, λ in r²SCAN was typically 1.5 times the value inferred from experiment."], "structure": {"cell": {"a": 5.469, "c": 3.527}, "sites": [["Hf", "1a", 0, 0, 0], ["Zr", "2c", "1/3", "2/3", 0], ["B", "6k", 0.332, 0, 0.5]], "relaxed_in": "r²SCAN", "starting_structure": "a calculated one from the Alexandria database"}, "values": {"resistivity_300K_microohm_cm": 5.2, "resistivity_by_axis_300K_microohm_cm": {"a": 4.9, "c": 5.9}, "resistivity_rise_300K_percent_per_K": 0.51, "resistivity_77K_microohm_cm": 0.31, "resistivity_of_8nm_wire_along_best_of_three_axes_300K_microohm_cm": 28, "current_weighted_mean_free_path_300K_nm": 46, "drude_lifetime_300K_fs": 45, "electronic_thermal_conductivity_by_wiedemann_franz_300K_W_per_m_K": 140, "plasma_energy_eV": 4.6, "plasma_energy_by_axis_eV": {"a": 4.7, "c": 4.5}, "root_mean_square_fermi_speed_1e6_m_per_s": 0.96, "states_of_both_spins_at_fermi_level_per_eV_per_atom": 0.09, "electron_phonon_coupling_lambda": 0.13, "transport_electron_phonon_coupling": 0.13, "phonon_energy_below_which_half_of_the_transport_coupling_lies_meV": 33, "phonon_energy_below_which_half_of_the_resistivity_at_77K_lies_meV": 25}, "ground_state": {"method": "r²SCAN", "program": "dft", "energy_above_hull_meV_per_atom": 1, "magnetic_order": "none"}, "notes_on_the_results": {"notes": ["In μΩ cm, the resistivity is 1207 times the transport coupling, λ_tr, over the square of the plasma energy in eV, times 0.72 for how fully 300 K excites the phonons, and times 0.96 for the rest: the current favours the states that scatter least, and the bands change within kT of the Fermi level. The rise with temperature and the value at 77 K are by Ziman's formula, which at 77 K lay 10 to 80% above the full Boltzmann equation in our tests.", "The wire is a square one along a, the best of three directions at right angles, whose walls scatter every electron diffusely. Wires in other directions may differ: in our two tests on cubic metals, they gave up to 7% more in NiAl, and about twice as much in ReO₃.", "The mean free path isn't scaled to the converged plasma energy, and its convergence with the mesh for the Fermi surface wasn't checked. With an eighth of the points on the mesh for the Fermi surface, the resistivity comes out 3% higher, and changes by up to 3% along single directions, and the wire's differs by 1%. The full mesh's density of states is within 3% of the converged one. The phonons' own mesh wasn't refined. At q = (0.5, 0, 0) and q = (0.5, 0, 0.5) in the reciprocal axes of the cell that is given, where a distortion would double the primitive cell, the phonons are merely interpolated, so an instability there could be missed."]}, "run_times": {"this_property": ["r²SCAN single point, 2 runs (9 atoms): 6 s (175 k-points) and 13 s (1,134 k-points) on 4 vCPUs (Intel Xeon).", "r²SCAN relaxation (9 atoms, 539 k-points, 4 steps): 12 s on 4 vCPUs (Intel Xeon).", "r²SCAN DFPT electron–phonon coupling with its ground state, Boltzmann resistivity and Eliashberg equations (9 atoms, 288 k-points, 36-point q-mesh, 7,776-point fine k- and q-mesh): 5.9 min on 60 vCPUs (Intel Xeon).", "Together these used 5.9 vCPU-hours."]}}